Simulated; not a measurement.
{"formula": "NaMgH3", "space_group": "Pnma", "property": "pair of antisites", "of": {"defect": "Mg and Na on each other's sites", "charge": 0}, "method": {"name": "r²SCAN supercell, relaxed in a fixed cell", "program": "dft", "known_error": "It wasn't checked against measurement; in our tests larger cells changed it by up to 0.52 eV, and may change it by more where the two atoms aren't neighbours or leave their sites."}, "notes": ["Two nearby atoms of unlike elements, from among Mg and Na, were exchanged in a supercell of 80 atoms that repeats every 10.7 Å, and all atoms were relaxed in the fixed cell.", "Only the neutral defect was calculated, though in a crystal with a gap a charged one may cost less.", "The remaining notes are on the crystal's structure and ground state.", "The gap in r²SCAN is typically 20 to 30% too narrow, by our tests."], "values": {"energy_to_exchange_two_nearby_atoms_eV": 1.08}, "structure": {"cell": {"a": 5.415, "b": 7.604, "c": 5.333}, "sites": [["Na", "4c", 0.0317, 0.25, 0.5061], ["Mg", "4a", 0, 0, 0], ["H", "4c", -0.0245, 0.25, 0.08], ["H", "8d", 0.2075, 0.5418, 0.2938]], "relaxed_in": "r²SCAN", "starting_structure": "a measured one from the Crystallography Open Database"}, "ground_state": {"method": "r²SCAN", "program": "dft", "energy_above_hull_meV_per_atom": 0, "magnetic_order": "none"}, "notes_on_the_results": {"notes": ["The cheapest pair is Mg–Na (3.17 Å), whose exchange takes 1.08 eV.", "The mean distance to the atoms that were nearest to each site goes from 1.95 to 2.15 Å with Na on Mg's site (6 H) and from 2.34 to 2.04 Å with Mg on Na's site (4 H, which end at 1.98 to 2.14 Å). The distances that shorten by 0.4 Å or more, to under 3.6 Å, are 1 H–Mg from 2.45 to 1.98 Å, 2 H–Mg from 2.64 to 2.05 Å, 1 H–Mg from 3.98 to 3.53 Å, 3 H–H from 3.21 to 2.75 Å, 1 H–H from 3.83 to 3.10 Å, 1 H–H from 3.83 to 3.34 Å and 2 more, which may include new bonds.", "The crystal's gap in r²SCAN is 4.14 eV, and the swap leaves no level deep in it, and no free electrons or holes.", "A learned potential (PET-OMat) gave DFT its first guesses, and found no other low minimum by pushing the atoms around this pair, leaving aside any in which it goes back. Also relaxed: Mg–Na (3.25 Å), 0.06 eV higher; Mg–Na (3.31 Å), 0.07 eV higher; Mg–Na (3.45 Å), 0.11 eV higher."]}, "run_times": {"this_property": ["The learned potential PET-OMat, relaxations of a supercell with an antisite pair (80 atoms, 4 defect positions): 55 s on 16 vCPUs (AMD EPYC).", "r²SCAN relaxation in a fixed cell, 5 runs (80 atoms, 8 k-points): from 17 s (4 steps) to 22 s (5 steps) on 16 vCPUs (AMD EPYC), summing to 96 s.", "r²SCAN single point, 12 runs (80 atoms): from 20 s (16 k-points) to 33 s (8 k-points, spin-polarised) on 16 vCPUs, summing to 5.0 min.", "r²SCAN single point, 2 runs (20 atoms): 5 s (32 k-points) and 9 s (64 k-points) on 4 vCPUs (AMD EPYC).", "Together these used 2.0 vCPU-hours.", "Its runs, timed or not, include those on the perfect crystal."]}}